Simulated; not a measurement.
{"material": "GaN with Zn on 12.5% of the cation sites and Sn on 12.5% of the cation sites, stress-free", "series": ["GaN with 6 Zn on cation sites and 6 X on cation sites, in a cell of 48 formula units, stress-free: the element X changes", "GaN with 6 X on cation sites and 6 Sn on cation sites, in a cell of 48 formula units, stress-free: the element X changes", "GaN with n Zn on cation sites and n Sn on cation sites, in a cell of 48 formula units, stress-free: the number n changes"], "method": "Plane-wave PAW DFT in our DFT code, with static nuclei, in a neutral periodic cell of 48 formula units, Ga36Zn6Sn6N48. Structures were searched with the learned potential PET-MAD, which also proposed the steps, and relaxed on r²SCAN+rVV10's forces at the k-point (¼, ¼, ¼). Values in r²SCAN, PBEsol and LDA are each relaxed again in that functional, on its own lattice, and HSE06's are single points on the r²SCAN+rVV10 structures. Energies, gaps and charges are taken on four k-points that include Γ, after a search for lower electronic states, which also tries spin in the main method, and in the others if the gap is narrow. A gap is between the last filled and the first empty level there, a defect's included. The smooth cutoff is centred at 570 eV, or 510 eV in HSE06. The cell's size and c/a are free, and it keeps its hexagonal or cubic shape. The cations are in one fixed quasi-random arrangement. Coordinations are Hoppe's effective ones, with their weighted bond lengths. The layered structure is the wurtzite's own cell, relaxed with each column's mean buckling held at zero, so it needn't be a minimum. Rock salt and zinc blende have a quasi-random arrangement of their own. Two cells' levels are lined up by the mean electrostatic potential at their N atoms. There is no vibrational, surface or interface energy.", "known_errors": ["The checks against measurements give mean differences, for r²SCAN+rVV10 unless another method is named. Our marks were set beforehand. A value's is in brackets, and changes between compositions or stresses have to be within 50% of their size, with 80% going the right way.", "The lattice constant a, against AlScN and GaScN films: 0.8% off on 13 values (mark 1%); the changes are 31% off; 9 of 9 go the right way. This met our marks.", "The ratio c/a, against AlScN, AlBN, GaScN and ZnMgO films: 0.9% off on 20 values (mark 1.5%); the changes are 33% off; 12 of 12 go the right way. This met our marks.", "The HSE06 gap, against AlScN, AlBN, AlYN and ZnMgO films: 12% off on 13 values (mark 10%); the changes are 39% off; 7 of 8 go the right way. This missed our marks.", "The dopant's share past which rock salt is lower than wurtzite, against where it first appears in films: 33% off on 4 values (mark 25%). This missed our marks. It's 49% against 35 to 40% in AlScN, 37% against 58% in ZnMgO, and 19% against 30% in AlCrN.", "Other dopants weren't checked, nor the effects of vacancies or strain.", "VASP's r²SCAN+rVV10 differs by 1% on 7 energies (of 339 meV per formula unit on average).", "In undoped crystals, on 33 energies (of 350 meV per formula unit on average), the differences from the RPA are 3% for r²SCAN+rVV10, 5% for r²SCAN, 9% for PBEsol, 6% for LDA and 4% for HSE06.", "A doped cell's stress-free phases are searched twice, the second time harder. So a lower form may remain.", "Another quasi-random arrangement of the dopants changed 36 energies between phases by 5% on average, and 27 meV per formula unit at most."], "energy_over_the_wurtzite_phase_meV_per_formula_unit": {"layered hexagonal (held flat)": {"r²SCAN+rVV10": 399.9, "r²SCAN": 405.3, "PBEsol": 383.3, "LDA": 398.9, "HSE06": 402.2, "methods_agree_on_the_sign": "yes"}, "rock salt": {"r²SCAN+rVV10": 726.9, "r²SCAN": 782.3, "PBEsol": 709.4, "LDA": 726.1, "HSE06": 793.8, "methods_agree_on_the_sign": "yes"}, "zinc blende": {"r²SCAN+rVV10": -12.1, "r²SCAN": -11.5, "PBEsol": -13.3, "LDA": -15.2, "HSE06": -6.9, "methods_agree_on_the_sign": "yes"}}, "lowest_of_these": {"r²SCAN+rVV10": "zinc blende", "r²SCAN": "zinc blende", "PBEsol": "zinc blende", "LDA": "zinc blende", "HSE06": "zinc blende"}, "changes": {"from": "GaN, stress-free", "the layered hexagonal (held flat) phase's energy over the wurtzite phase's, in meV per formula unit": {"r²SCAN+rVV10": -90.3, "r²SCAN": -90.1, "PBEsol": -84.8, "LDA": -88.1, "HSE06": -87.5, "methods_agree_on_the_sign": "yes"}, "the rock salt phase's energy over the wurtzite phase's, in meV per formula unit": {"r²SCAN+rVV10": -164.4, "r²SCAN": -164.8, "PBEsol": -151.1, "LDA": -154.5, "HSE06": -161.3, "methods_agree_on_the_sign": "yes"}, "the zinc blende phase's energy over the wurtzite phase's, in meV per formula unit": {"r²SCAN+rVV10": -25.8, "r²SCAN": -25.5, "PBEsol": -24.9, "LDA": -26.0, "HSE06": -25.8, "methods_agree_on_the_sign": "yes"}, "the wurtzite phase's gap, in eV": {"r²SCAN+rVV10": -1.5, "r²SCAN": -1.49, "PBEsol": -1.4, "LDA": -1.51, "HSE06": -1.5, "methods_agree_on_the_sign": "yes"}, "the wurtzite phase's last filled and first empty levels, in eV": {"HSE06": [0.74, -0.77]}}, "phases": {"wurtzite": {"search": "PET-MAD relaxed 51 starts, of which 51 kept this phase, and r²SCAN+rVV10 refined 2.", "r²SCAN+rVV10": {"a_A": 3.228, "c_A": 5.244, "c_over_a": 1.625, "mean_u": 0.3776, "least_and_most_buckling_of_a_column_A": [0.54, 0.71], "volume_per_cation_site_A3": 23.66, "by_element": {"Ga": {"coordination": 3.9, "bond_A": 1.949, "bader_charge_e": 1.66}, "Sn": {"coordination": 4.0, "bond_A": 2.051, "bader_charge_e": 2.03}, "Zn": {"coordination": 4.0, "bond_A": 2.026, "bader_charge_e": 1.12}, "N": {"coordination": 3.9, "bond_A": 1.969, "bader_charge_e": -1.64}}}, "r²SCAN": {"a_A": 3.236, "c_A": 5.256}, "PBEsol": {"a_A": 3.232, "c_A": 5.254}, "LDA": {"a_A": 3.202, "c_A": 5.208}, "gap_eV": {"r²SCAN+rVV10": 0.87, "r²SCAN": 0.87, "PBEsol": 0.49, "LDA": 0.62, "HSE06": 1.76}}, "layered hexagonal (held flat)": {"r²SCAN+rVV10": {"a_A": 3.351, "c_A": 4.774, "c_over_a": 1.424, "mean_u": 0.5, "least_and_most_buckling_of_a_column_A": [0.0, 0.0], "volume_per_cation_site_A3": 23.22, "by_element": {"Ga": {"coordination": 3.5, "bond_A": 1.94, "bader_charge_e": 1.69}, "Sn": {"coordination": 4.4, "bond_A": 2.082, "bader_charge_e": 2.14}, "Zn": {"coordination": 3.4, "bond_A": 2.006, "bader_charge_e": 1.14}, "N": {"coordination": 3.5, "bond_A": 1.963, "bader_charge_e": -1.68}}}, "r²SCAN": {"a_A": 3.352, "c_A": 4.819}, "PBEsol": {"a_A": 3.355, "c_A": 4.8}, "LDA": {"a_A": 3.326, "c_A": 4.747}, "gap_eV": {"r²SCAN+rVV10": 0.79, "r²SCAN": 0.81, "PBEsol": 0.4, "LDA": 0.56, "HSE06": 1.7}, "last_filled_and_first_empty_levels'_shifts_from_the_wurtzite_phase_eV": {"HSE06": [0.19, 0.13]}}, "rock salt": {"search": "PET-MAD relaxed 51 starts, of which 51 kept this phase, and r²SCAN+rVV10 refined 2.", "r²SCAN+rVV10": {"a_A": 4.278, "volume_per_cation_site_A3": 19.58, "by_element": {"Ga": {"coordination": 5.9, "bond_A": 2.116, "bader_charge_e": 1.74}, "Sn": {"coordination": 6.0, "bond_A": 2.161, "bader_charge_e": 2.24}, "Zn": {"coordination": 5.8, "bond_A": 2.201, "bader_charge_e": 1.21}, "N": {"coordination": 5.9, "bond_A": 2.131, "bader_charge_e": -1.74}}}, "r²SCAN": {"a_A": 4.289}, "PBEsol": {"a_A": 4.291}, "LDA": {"a_A": 4.251}, "gap_eV": {"r²SCAN+rVV10": 0.71, "r²SCAN": 0.74, "PBEsol": 0.33, "LDA": 0.25, "HSE06": 1.53}, "last_filled_and_first_empty_levels'_shifts_from_the_wurtzite_phase_eV": {"HSE06": [-0.17, -0.4]}}, "zinc blende": {"search": "PET-MAD relaxed 51 starts, of which 51 kept this phase, and r²SCAN+rVV10 refined 2.", "r²SCAN+rVV10": {"a_A": 4.555, "volume_per_cation_site_A3": 23.63, "by_element": {"Ga": {"coordination": 4.0, "bond_A": 1.949, "bader_charge_e": 1.65}, "Sn": {"coordination": 4.0, "bond_A": 2.053, "bader_charge_e": 2.01}, "Zn": {"coordination": 4.0, "bond_A": 2.023, "bader_charge_e": 1.1}, "N": {"coordination": 3.9, "bond_A": 1.969, "bader_charge_e": -1.63}}}, "r²SCAN": {"a_A": 4.566}, "PBEsol": {"a_A": 4.563}, "LDA": {"a_A": 4.521}, "gap_eV": {"r²SCAN+rVV10": 1.06, "r²SCAN": 1.07, "PBEsol": 0.68, "LDA": 0.84, "HSE06": 1.95}, "last_filled_and_first_empty_levels'_shifts_from_the_wurtzite_phase_eV": {"HSE06": [-0.23, -0.03]}}}, "r²SCAN+rVV10_structure_of_the_wurtzite_phase": {"cell_A": [[9.684, 0.0, 0.0], [0.0, 11.182, 0.0], [0.0, 0.0, 10.488]], "fractional_positions": {"Ga": "0.9965 0.0027 0.9971; 0.1641 0.2477 0.9989; 0.0024 0.1625 0.2505; 0.1657 0.4105 0.2492; 0.9998 0.9997 0.5011; 0.1651 0.2447 0.5032; 0.0014 0.1669 0.7479; 0.1642 0.4119 0.7519; 0.9996 0.4975 0.9946; 0.9995 0.6697 0.2561; 0.1660 0.9260 0.2556; 0.9987 0.5007 0.5069; 0.1607 0.7582 0.5083; 0.9977 0.6664 0.7446; 0.1683 0.9223 0.7443; 0.3300 0.1645 0.2546; 0.4990 0.4094 0.2518; 0.5009 0.2425 0.5057; 0.3324 0.4965 0.9946; 0.5037 0.7555 0.9879; 0.4996 0.9278 0.2535; 0.5031 0.7599 0.5103; 0.4974 0.9190 0.7508; 0.8345 0.2462 0.9927; 0.6671 0.1591 0.2542; 0.6670 0.9977 0.5014; 0.8339 0.2440 0.5055; 0.6662 0.1642 0.7439; 0.8325 0.4150 0.7494; 0.6672 0.5018 0.9903; 0.8324 0.7543 0.9925; 0.8348 0.9234 0.2516; 0.6692 0.4992 0.5109; 0.8362 0.7541 0.5057; 0.6677 0.6683 0.7483; 0.8343 0.9190 0.7501", "Sn": "0.1642 0.7552 0.9886; 0.4992 0.2453 0.9942; 0.3317 0.6684 0.2480; 0.3328 0.4957 0.5089; 0.8364 0.4115 0.2503; 0.6697 0.6729 0.2522", "Zn": "0.3362 0.0003 0.9990; 0.3339 0.0014 0.5023; 0.3323 0.1633 0.7443; 0.5027 0.4126 0.7493; 0.3349 0.6697 0.7491; 0.6672 0.9945 0.9982", "N": "0.0000 0.0009 0.1861; 0.1637 0.2492 0.1881; 0.9982 0.1659 0.4362; 0.1570 0.4149 0.4347; 0.9983 0.0027 0.6862; 0.1582 0.2529 0.6853; 0.9993 0.1676 0.9366; 0.1645 0.4161 0.9407; 0.0067 0.5053 0.1856; 0.1578 0.7561 0.1903; 0.9986 0.6648 0.4406; 0.1583 0.9148 0.4370; 0.9989 0.4995 0.6909; 0.1585 0.7531 0.6914; 0.9916 0.6605 0.9344; 0.1591 0.9254 0.9320; 0.3318 0.0011 0.1957; 0.5026 0.2465 0.1953; 0.3323 0.1766 0.4367; 0.5096 0.4155 0.4367; 0.3337 0.9931 0.6895; 0.5069 0.2463 0.6857; 0.3229 0.1694 0.9390; 0.5009 0.4231 0.9448; 0.3331 0.4917 0.1897; 0.5005 0.7594 0.1818; 0.3332 0.6738 0.4449; 0.5076 0.9142 0.4358; 0.3265 0.4967 0.6991; 0.5073 0.7515 0.6901; 0.3392 0.6623 0.9497; 0.4999 0.9132 0.9337; 0.6684 0.9989 0.1930; 0.8333 0.2407 0.1837; 0.6694 0.1655 0.4390; 0.8336 0.4148 0.4462; 0.6693 0.9984 0.6868; 0.8344 0.2500 0.6894; 0.6748 0.1664 0.9310; 0.8333 0.4155 0.9409; 0.6612 0.4982 0.1841; 0.8427 0.7550 0.1842; 0.6682 0.6657 0.4472; 0.8344 0.9156 0.4381; 0.6744 0.5041 0.6914; 0.8340 0.7518 0.6893; 0.6693 0.6669 0.9396; 0.8409 0.9140 0.9348"}}, "run_times": ["one phase's search with PET-MAD, and its r²SCAN+rVV10 relaxations in our DFT code, 6 runs (96 atoms): 107 to 228 s each on 8 vCPUs (AMD EPYC 9755, Intel Xeon).", "one route's r²SCAN+rVV10 relaxations and elastic bands in our DFT code, with starts and steps from PET-MAD (96 atoms): 977 s on 8 vCPUs (AMD EPYC 9755).", "r²SCAN+rVV10 single points in our DFT code, with a search for lower electronic states and Bader charges (96 atoms): 936 s on 8 vCPUs (AMD EPYC 9755).", "the phases, bands and saddle relaxed again in r²SCAN, in our DFT code, with steps from PET-MAD (96 atoms): 800 s on 8 vCPUs (AMD EPYC 9755).", "r²SCAN single points in our DFT code, with a search for lower electronic states (96 atoms): 148 s on 8 vCPUs (AMD EPYC 9755).", "the phases, bands and saddle relaxed again in PBEsol, in our DFT code, with steps from PET-MAD (96 atoms): 659 s on 8 vCPUs (AMD EPYC 9755).", "PBEsol single points in our DFT code, with a search for lower electronic states (96 atoms): 731 s on 8 vCPUs (AMD EPYC 9755).", "the phases, bands and saddle relaxed again in LDA, in our DFT code, with steps from PET-MAD (96 atoms): 535 s on 8 vCPUs (AMD EPYC 9755).", "LDA single points in our DFT code, with a search for lower electronic states (96 atoms): 758 s on 8 vCPUs (AMD EPYC 9755).", "HSE06 single points in our DFT code, with a search for lower electronic states (96 atoms): 146 s on one H100."]}